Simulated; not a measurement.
{"title": "The residual resistivity of CuAl (space group C2/m) with Al on sites of Cu, 6.0 for each 100 of all its sites, which is 12% of its Cu sites", "composition, at.%": {"Al": 56.0, "Cu": 44.0}, "the perfect crystal": "CuAl (space group C2/m), C2/m (12)", "series": ["The residual resistivity of CuAl (space group C2/m) with Al on sites of Cu", "The residual resistivity of CuAl (space group C2/m) with defects, about 6 for each 100 of all the crystal's sites", "The residual resistivity of aluminides with Al on sites of the other element, about 6 for each 100 of all the crystal's sites"], "method": "The Kubo–Greenwood formula, summed by our own script on the levels and velocities of plane-wave PAW DFT in VASP 6.6.1, in r²SCAN, PBEsol and LDA, all on structures that PBEsol relaxed at 400 eV on 2×2×2 k-points. Each method has one self-consistent run on each cell, on 8 other inequivalent k-points, at 400 eV, with a Gaussian smearing of 0.1 eV and the PBE PAW datasets Al and Cu. The runs have no spin, and no moments were tried. A periodic cell conducts perfectly by itself, so each one's conductivity, as a mean over directions, was summed with an added scattering rate η of 0.1 to 0.5 eV (a Lorentzian's half width), and fitted to 1/(ρ + aη) + cη. The result is the cells' mean ρ, and the extrapolation is our own. The atoms are at rest, so it leaves out phonons, as well as grain boundaries, surfaces, spin–orbit coupling and localisation beyond the cell.", "structures found by": "Three supercells of different shapes each had 100 Al and 100 Cu sites. In each, 12 random Cu atoms were replaced by Al. Each cell was shaken and relaxed on the learned potential PET-MAD, and PBEsol then relaxed its atoms and its cell. The disorder is frozen in, and wasn't annealed. We didn't calculate whether the crystal would hold so much, or would hold it in this form, so a real film may instead have other defects, clusters or a second phase.", "our tests": "We compared about 680 of our results with about 3 defects for each 100 sites, in PBEsol, with the dilute limit by another method and program, which they needn't match exactly. In hosts with ample carriers, about 530 defects with no spin gave a median of 0.99 times that limit, with four fifths between 0.78 and 1.22 times, and all between 0.3 and 2.5. Another 70 weak scatterers, whose limit is under 5 µΩ·cm, gave 0.8 to 2.3 times, and 34 that were run with spin 0.2 to 1.9. In semimetals and other hosts with few carriers, 46 gave 0.1 to 3.3 times. That leaves out the cases that we call unresolved and ten whose guests lay in another place, and no larger amount was compared. The functionals share these errors, so their spread is no bound on them.", "lab check": "This method narrowly passed its lab check on crystals. r²SCAN (or PBEsol, for three with moments) was off by a factor of 1.32 on average, where our limit for passing is 1.35, against the measured residual resistivities of 21 crystals with 2 to 26% of vacancies or solutes. It gave 0.6 to 1.3 times the measured value, but 3.5 times for one nitride whose perfect crystal is unstable. It put in the right order all ten pairs that differ only in amount, and whose measured values differ by over 20%. None had interstitials or exchanged atoms, and none was of NiAl, TiN, Ru, Mo, Rh or Ir.", "doubts": ["Some of these results are doubtful; see the notes after them."], "results": {"r²SCAN": {"the residual resistivity, in µΩ·cm": 16.5, "the same from each cell alone, µΩ·cm": [18.0, 19.2, 12.3], "the same from η of 0.2 to 0.6 eV, µΩ·cm": 20.2, "the same for the perfect crystal, which should give zero, µΩ·cm": 1.0, "states at the Fermi level, per eV and atom": 0.22, "the perfect crystal's states there": 0.17}, "PBEsol": {"the residual resistivity, in µΩ·cm": 17.1, "the same from each cell alone, µΩ·cm": [18.9, 19.8, 12.7], "the same from η of 0.2 to 0.6 eV, µΩ·cm": 20.7, "the same for the perfect crystal, which should give zero, µΩ·cm": 1.1, "states at the Fermi level, per eV and atom": 0.25, "the perfect crystal's states there": 0.19}, "LDA": {"the residual resistivity, in µΩ·cm": 17.2, "the same from each cell alone, µΩ·cm": [18.9, 19.8, 12.8], "the same from η of 0.2 to 0.6 eV, µΩ·cm": 20.7, "the same for the perfect crystal, which should give zero, µΩ·cm": 1.1, "states at the Fermi level, per eV and atom": 0.25, "the perfect crystal's states there": 0.19}}, "the methods' range, as % of their mean": 4, "the resistivity over the number of defects for each 100 of all the sites, µΩ·cm": {"r²SCAN": 2.8, "PBEsol": 2.9, "LDA": 2.9}, "each element's rough share of the states at the Fermi level within the atoms' spheres, in r²SCAN, %": {"Al": 32, "Cu": 68}, "the relaxed cells, in PBEsol": {"density, g/cm³": 5.09, "the perfect crystal's density, g/cm³": 5.52, "swelling over the perfect crystal with as many sites, % by volume (unsure by 0.5 points or more)": 3.1, "the largest principal strain of any cell against the perfect crystal, at equal volumes, % (unsure by up to 2 points)": 0.9, "rms move of the atoms from their sites, Å": 0.09, "shortest and typical distance from an atom of the first element to the nearest of the second, Å": {"Cu–Cu": [2.49, 2.57], "Cu–Al": [2.34, 2.45], "Al–Al": [2.5, 2.72]}}, "the first cell": {"vectors, Å": [[-1.881, 6.187, 11.443], [3.916, 12.253, -5.666], [-14.104, 2.055, -5.693]], "atoms, Å": [["Al", -8.1, 16.39, 2.84], ["Al", -10.12, 10.21, -8.76], ["Al", -4.03, 16.37, 2.99], ["Al", -9.57, 10.24, -5.74], ["Al", -4.71, 16.38, 0.11], ["Al", -4.28, 10.21, -6.98], ["Al", -4.08, 12.27, -2.78], ["Al", -8.07, 12.29, -3.03], ["Al", -0.05, 12.28, -2.55], ["Al", -7.55, 12.29, 0.03], ["Al", -0.63, 12.34, -5.53], ["Al", -8.04, 12.33, 2.91], ["Al", -12.01, 12.29, 2.66], ["Al", -4.05, 12.3, 3.21], ["Al", -9.54, 6.12, -5.77], ["Al", -4.71, 12.32, 0.0], ["Al", -2.27, 12.26, 1.27], ["Al", -2.03, 14.37, 2.96], ["Al", -6.02, 14.27, 2.61], ["Al", -12.1, 16.39, -2.55], ["Al", -3.57, 8.05, -5.61], ["Al", 1.49, 14.32, 0.07], ["Al", -4.07, 8.2, -2.8], ["Al", -8.04, 8.24, -3.17], ["Al", -0.07, 8.16, -2.6], ["Al", -7.43, 8.31, 0.19], ["Al", -2.37, 14.26, 5.8], ["Al", -9.87, 8.22, -1.21], ["Al", -8.04, 8.22, 2.94], ["Al", -12.0, 8.23, 2.68], ["Al", -4.04, 8.26, 2.98], ["Al", -11.43, 8.24, 5.71], ["Al", -4.48, 8.29, 0.04], ["Al", 1.94, 10.22, -2.79], ["Al", -2.02, 10.24, -2.93], ["Al", -8.24, 12.29, -8.39], ["Al", -1.39, 10.16, -0.09], ["Al", -10.61, 18.44, 0.05], ["Al", -2.04, 10.17, -5.67], ["Al", -1.99, 10.24, 2.89], ["Al", -6.01, 10.29, 2.66], ["Al", -12.07, 12.31, -2.58], ["Al", -5.55, 10.37, 5.72], ["Al", 1.47, 10.22, 0.05], ["Al", -4.04, 4.09, -2.83], ["Al", -8.07, 4.02, -3.13], ["Al", -1.93, 10.32, 8.85], ["Al", -7.53, 3.97, 0.08], ["Al", -2.46, 10.4, 5.85], ["Al", -10.09, 14.32, -2.81], ["Al", 0.08, 12.3, 2.73], ["Al", -6.12, 14.31, -2.52], ["Al", 0.56, 12.3, 5.73], ["Al", -6.72, 14.4, -5.52], ["Al", -13.98, 14.36, 2.9], ["Al", -2.03, 6.13, -3.06], ["Al", -10.06, 14.35, 3.1], ["Al", -1.45, 6.14, -0.05], ["Al", -10.59, 14.36, 0.05], ["Al", -4.17, 16.39, -2.79], ["Al", -8.08, 16.37, -3.01], ["Al", -3.95, 4.1, 3.02], ["Al", -7.55, 16.39, 0.0], ["Al", -4.42, 4.02, 0.02], ["Al", -2.2, 16.35, -1.25], ["Al", -2.01, 6.17, 2.82], ["Al", -5.95, 6.23, 2.75], ["Al", -12.08, 8.21, -2.8], ["Al", -5.45, 6.18, 5.86], ["Al", -12.63, 8.19, -5.73], ["Al", -5.97, 6.12, 0.01], ["Al", -0.02, 6.15, 4.41], ["Al", -2.12, 18.42, 2.94], ["Al", -6.02, 18.51, 2.57], ["Al", -1.88, 6.15, 8.77], ["Al", -3.5, 12.38, -5.52], ["Al", -2.55, 6.07, 5.84], ["Al", -0.11, 18.41, 4.51], ["Al", -5.96, 12.3, -6.89], ["Al", -10.07, 10.3, -2.87], ["Al", 0.07, 8.25, 2.51], ["Al", -6.07, 10.26, -2.55], ["Al", -13.37, 10.33, 0.22], ["Al", -6.77, 10.17, -5.49], ["Al", -1.69, 8.22, 4.51], ["Al", -14.05, 10.28, 2.93], ["Al", -3.87, 8.28, 8.48], ["Al", -10.05, 10.28, 3.14], ["Al", -1.41, 2.12, 0.13], ["Al", -10.6, 10.35, 0.17], ["Al", -3.99, 8.29, 5.76], ["Al", 1.95, 14.31, -2.76], ["Al", -2.06, 14.24, -3.09], ["Al", -12.09, 4.08, -2.62], ["Al", -1.33, 14.3, 0.07], ["Al", -12.65, 4.1, -5.69], ["Al", -10.12, 6.12, -2.93], ["Al", 0.07, 4.0, 2.58], ["Al", -6.08, 6.13, -2.74], ["Al", -13.49, 6.08, 0.14], ["Al", -8.51, 12.31, 5.75], ["Al", -8.21, 6.13, -1.28], ["Al", -10.09, 18.43, -2.77], ["Al", 0.01, 16.31, 2.63], ["Al", -10.04, 6.19, 3.11], ["Al", 0.64, 16.3, 5.9], ["Al", -10.7, 6.11, 0.18], ["Al", -10.1, 2.11, -2.88], ["Al", -10.15, 14.34, -8.73], ["Al", -6.07, 2.07, -2.61], ["Al", -9.6, 14.33, -5.67], ["Al", -8.52, 8.23, 5.78], ["Cu", -12.06, 16.37, 0.05], ["Cu", -9.94, 16.41, 1.38], ["Cu", -11.89, 10.24, -7.01], ["Cu", -2.23, 16.33, 1.32], ["Cu", -8.11, 12.29, -5.67], ["Cu", -5.97, 12.27, -4.28], ["Cu", -2.16, 12.3, -1.3], ["Cu", -9.85, 12.29, -1.25], ["Cu", 1.72, 12.26, -4.34], ["Cu", -12.05, 12.37, 0.04], ["Cu", -9.91, 12.35, 1.43], ["Cu", -6.16, 12.35, 4.37], ["Cu", -11.9, 6.13, -7.01], ["Cu", -6.08, 14.35, 0.05], ["Cu", -3.88, 14.3, 1.4], ["Cu", -0.1, 14.35, 4.39], ["Cu", -7.77, 14.43, 4.44], ["Cu", -10.34, 16.34, -4.3], ["Cu", -8.09, 8.15, -5.75], ["Cu", -5.92, 8.17, -4.32], ["Cu", -2.17, 8.16, -1.35], ["Cu", -0.14, 14.33, 7.12], ["Cu", -12.03, 8.22, 0.02], ["Cu", -9.9, 8.21, 1.4], ["Cu", -6.08, 8.24, 4.39], ["Cu", -13.79, 8.23, 4.44], ["Cu", -2.18, 8.2, 1.3], ["Cu", 0.04, 10.21, -4.29], ["Cu", -10.26, 12.29, -7.03], ["Cu", -3.82, 10.29, -1.23], ["Cu", -8.28, 18.46, 1.35], ["Cu", -6.04, 10.28, 0.05], ["Cu", -3.88, 10.32, 1.42], ["Cu", -0.08, 10.19, 4.36], ["Cu", -7.8, 10.27, 4.42], ["Cu", -10.31, 12.29, -4.38], ["Cu", -9.97, 10.27, 5.73], ["Cu", -7.83, 10.27, 7.12], ["Cu", -2.15, 4.08, -1.34], ["Cu", -9.82, 4.14, -1.29], ["Cu", -0.17, 10.27, 7.07], ["Cu", -0.02, 12.24, 0.09], ["Cu", -11.98, 14.32, -4.28], ["Cu", -8.22, 14.32, -1.31], ["Cu", -1.75, 12.29, 4.4], ["Cu", -4.35, 14.31, -4.27], ["Cu", -3.96, 12.32, 5.78], ["Cu", -1.8, 12.32, 7.18], ["Cu", -10.24, 8.18, -7.06], ["Cu", -3.84, 6.14, -1.3], ["Cu", -8.27, 14.35, 1.34], ["Cu", -8.14, 16.34, -5.65], ["Cu", -9.91, 4.14, 1.41], ["Cu", -9.86, 16.38, -1.27], ["Cu", -2.17, 4.14, 1.33], ["Cu", -3.91, 6.17, 1.37], ["Cu", -7.76, 6.16, 4.45], ["Cu", -10.26, 8.18, -4.45], ["Cu", -9.98, 6.2, 5.69], ["Cu", -7.83, 6.17, 7.06], ["Cu", -14.24, 8.23, 1.32], ["Cu", 0.03, 8.15, -0.04], ["Cu", -11.92, 10.24, -4.37], ["Cu", -8.21, 10.19, -1.33], ["Cu", -4.25, 10.22, -4.36], ["Cu", -1.85, 8.22, 7.09], ["Cu", -12.14, 10.26, 4.38], ["Cu", -3.79, 2.0, -1.3], ["Cu", -8.27, 10.29, 1.4], ["Cu", -5.99, 2.09, -0.01], ["Cu", -3.83, 2.07, 1.42], ["Cu", -10.26, 16.38, -7.01], ["Cu", -3.8, 14.36, -1.24], ["Cu", -10.32, 4.1, -4.44], ["Cu", 0.01, 4.12, -0.01], ["Cu", -11.97, 6.15, -4.39], ["Cu", -1.68, 4.16, 4.4], ["Cu", -4.27, 6.11, -4.34], ["Cu", -3.95, 4.11, 5.66], ["Cu", -1.79, 4.09, 7.1], ["Cu", -8.22, 18.44, -1.29], ["Cu", -1.76, 16.42, 4.48], ["Cu", -8.18, 6.17, 1.33], ["Cu", 2.01, 18.43, 5.76], ["Cu", -11.98, 2.06, -4.36], ["Cu", -4.29, 14.25, -7.05], ["Cu", 2.19, 12.27, -1.25], ["Cu", -6.14, 8.25, 7.09]]}, "notes_on_the_results": {"doubts": ["In r²SCAN, PBEsol and LDA a higher range of η moves the value by over 20%."]}, "run_times": ["relaxations with the learned potential PET-MAD, and not DFT, 4 runs (200 atoms): 27 to 32 s each on 4 vCPUs (Intel Xeon).", "PBEsol relaxation, in VASP, 4 runs (200 atoms): 1,139 to 2,494 s each on 32 vCPUs (AMD EPYC).", "r²SCAN single point with optical matrix elements, in VASP, 6 runs (200 atoms): 1,802 to 3,589 s each on 32 vCPUs (AMD EPYC, Intel Xeon).", "PBEsol single point with optical matrix elements, in VASP, 6 runs (200 atoms): 1,294 to 2,183 s each on 32 vCPUs (AMD EPYC, Intel Xeon).", "LDA single point with optical matrix elements, in VASP, 6 runs (200 atoms): 1,729 to 2,407 s each on 32 vCPUs (AMD EPYC)."]}